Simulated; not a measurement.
{"defect": "interstitial In", "place": "0.3 Å into the amorphous InGaZnO₄ from interface 1, amorphous InGaZnO₄ under amorphous Al₂O₃", "stack": "amorphous Al₂O₃ on amorphous InGaZnO₄", "series": ["interstitial In in a stack of amorphous Al₂O₃ on amorphous InGaZnO₄, by its depth at interface 1, amorphous InGaZnO₄ under amorphous Al₂O₃"], "model": "The clean cell has 270 atoms and is 11.0 × 11.0 Å in the plane. It repeats 14 Å of amorphous InGaZnO₄ and 11 Å of amorphous Al₂O₃, with no vacuum. The periodic stack has 14 Å of amorphous InGaZnO₄ and 11 Å of amorphous Al₂O₃, with two abrupt interfaces and no hydrogen. Both glasses were melted and quenched together, with walls to keep their cations from mixing, on the learned potential NEP89, and then annealed on the learned potential PET-MAD, while a restraint kept the layers from polarising along the normal. This one was chosen from 8 that r²SCAN relaxed, by their energies, gaps, built-in fields and odd coordinations. r²SCAN aged it by keeping whichever of 630 local disturbances lowered it, and relaxed its atoms and its period at a fixed area. The disorder of so small a cell leaves a built-in field of about 0.4 V/nm in the amorphous InGaZnO₄, in r²SCAN. It is one model of many possible local structures.", "method": "Plane-wave PAW DFT in our DFT code, with waves that fade out about a cutoff of 510 eV and end at 561, the one k-point (¼, ¼, ¼) and 0.01 eV of Gaussian smearing. The meta-GGA r²SCAN and the screened hybrid HSE06 each relaxed all the atoms, at a fixed lattice. The learned potential PET-MAD, which knows no charge, relaxed 82 starts near this site and proposed 32 forms. Rough neutral single points, and then the relaxed states' orbitals, suggested which charges could be stable with the Fermi level between about 0.0 and 4.2 eV on HSE06's scale below. No charge past ±4 was tried, nor past ±2 in a cell that differs from the clean one only by an O atom or an added H. r²SCAN relaxed the likeliest forms, and some that were built by rule, with the charge +3, +2, +1 or 0. In each charge that it held, it also relaxed any new form among the lowest two that another learned potential found from those forms and 32 or more distortions. That search had two rounds, whose starts and forms are counted together, repeats included. The second had more and other distortions, and handed up to twice as many forms to r²SCAN. HSE06 relaxed the lowest of them and further starts, with the charge +3, +2 or +1. Each charge's lowest state was then solved again, in every functional, with a free spin and a search for lower electronic states. A charge counts only if it stays at the defect. Its periodic images are removed by this study's own solution of Komsa and Pasquarello's model, with a Gaussian charge and a fitted dipole between layers of calculated permittivity, lined up at the far atoms. As a check, HSE06 relaxed each state again in a cell of twice the area, without that search. A layer's band edges are calculated apart, in the same functional on a k-mesh, and lined up by the potential at its inner atoms. They are the bulk material's, and lack a thin layer's confinement, though a monolayer's are those of the lone sheet. A crystal's have r²SCAN's shift from spin–orbit coupling, which nothing else has, and a glass's lie in the tails of its bands. No energy has vibrations or temperature.", "known_errors": "Against 10 measured levels of dangling bonds at Si and SiC under SiO₂, HSE06 was 0.58 eV off on average (28% of the gap). That failed our check, as it did no better between like cases than predicting no change. On Si its +1/0 levels were on average 0.31 eV too low (28%), and its 0/−1 levels 0.13 eV too high (12%). On SiC those of a C adatom over a second-layer C, which may not be the measured centre, were 2.01 eV too high (62%). Against 46 measured levels of main-group defects in bulk crystals, placed in the middle of such stacks' channels, HSE06 gave a value for 43, and was 0.13 eV off on average (7% of the gap). That missed our marks, but beat predicting no change between like cases. Against 24 measured levels of transition metals placed likewise, HSE06 was 0.18 eV off on average (13% of the gap). That passed our check. Against 9 measured levels in insulators, which are less surely assigned, HSE06 gave a value for 7, and was 0.54 eV off on average (8% of the insulator's calculated gap), mostly too low. That missed our marks, but beat predicting no change between like cases. Against 36 measured valence offsets at insulators, HSE06 was 0.73 eV off on average (36% of their size), mostly too low. That missed our marks, but beat predicting no change between like cases. HSE06's isotropic hyperfine couplings were a median of 22% from 9 measured ones. That missed our marks, but beat predicting no change between like cases. This stack's HSE06 barrier for holes from amorphous InGaZnO₄ into amorphous Al₂O₃, as a mean over its interfaces, is 1.21 eV (127%) under one laboratory's measurement, and has the opposite sign, so which side's band edge is the higher is probably wrong here. A 4×4 k-mesh moved r²SCAN's formation energies of seven defects by up to 0.03 eV (about 1%) in a stack on Si that is 12 Å wide, and a Si vacancy's by 0.18 eV (about 5%) in one of 11 Å. The search for forms had one round unless the method says two, and it can miss a lower one, above all in a glass. After one round, a harder search put some charge over 0.1 eV lower in r²SCAN in 18 of 70 random defects, by 0.55 eV on average (19% of those formation energies) and up to 1.3. After two, a third round did so in 8 of 50 others, by 0.47 eV on average (23% of those formation energies) and up to 1.0. A state with fewer than two unpaired electrons had our DFT code's light search for lower electronic states, and its standard one lowered none of 180 such states. In 139 defects, VASP's r²SCAN levels on the same structures differed by 0.02 eV on average (0.8% of the first layer's HSE06 gap).", "notes": ["A level within about 1 eV of an edge of amorphous InGaZnO₄ may be that of a carrier which the glass traps by itself, beside the defect.", "In HSE06 the valence band of amorphous Al₂O₃ reaches into the gap of amorphous InGaZnO₄, to 0.39 eV, so a level or a Fermi level under that lies in that band.", "At a level outside the gap of amorphous InGaZnO₄, one of the two charges would in time give its carrier to those bands. It stays at the defect here, since this thin cell's gap is wider or its own atoms hold it.", "In the cell of twice the area, the stack rearranged far from the defect in charge +3, so that gives no check."], "conventions": "Edges, levels and orbitals count from each functional's own valence edge of amorphous InGaZnO₄, where that layer comes nearest to the defect. A formation energy has the Fermi level there, and exchanges atoms with tetragonal In. A solid element has its r²SCAN structure, a dense k-mesh, and no spin unless it's Cr, Mn, Fe, Co or Ni. A hybrid's energy for a metal is a doubtful zero, as the program often warned there of an unstable state, and its search lowered Co and Ni by 0.1 to 0.3 eV an atom. Atoms keep their numbers in the clean stack. The near atoms' places count from the defect's centre, with z across the layers. Each is at its periodic image nearest that, so a bond may cross the cell's edge. An IAO charge is an atom's charge in our DFT code's intrinsic atomic orbitals. A distortion includes any shift of whole layers against each other, which so small a cell can exaggerate.", "band_edges_eV": {"HSE06": {"amorphous InGaZnO₄": {"valence": 0.0, "conduction": 2.62}, "amorphous Al₂O₃": {"valence": 0.39, "conduction": 5.83}}, "HISS": {"amorphous InGaZnO₄": {"valence": 0.0, "conduction": 3.55}, "amorphous Al₂O₃": {"valence": 0.32, "conduction": 6.83}}, "TASK": {"amorphous InGaZnO₄": {"valence": 0.0, "conduction": 2.47}, "amorphous Al₂O₃": {"valence": 0.29, "conduction": 6.41}}, "r²SCAN": {"amorphous InGaZnO₄": {"valence": 0.0, "conduction": 1.51}, "amorphous Al₂O₃": {"valence": 0.36, "conduction": 4.73}}}, "lowest held charges as the Fermi level rises through the gap of amorphous InGaZnO₄": {"HSE06": ["+3", "+1"], "HISS": ["+3", "+1"], "TASK": ["+3", "+1"], "r²SCAN": ["+3"]}, "charge_transition_levels": [{"charges": "+3/+2", "eV": {"HSE06": 2.73, "HISS": 3.21, "TASK": 2.16, "r²SCAN": 1.89}, "against amorphous InGaZnO₄": {"over the conduction edge": ["HSE06", "r²SCAN"], "in the gap": ["HISS", "TASK"]}, "in_HSE06": {"both_charges_can_be_the_lowest": false, "note": "The two charges differ in their bonds, so the distortion and any relaxation energy include that rebonding, which may have a barrier.", "from the edges of amorphous InGaZnO₄, eV": {"over_valence": 2.73, "under_conduction": -0.11}, "from the edges of amorphous Al₂O₃, eV": {"over_valence": 2.34, "under_conduction": 3.1}, "at the fixed atoms of charge +2": {"vertical_level_eV": 1.18, "relaxation_energy_eV": 1.56}}}, {"charges": "+3/+1", "eV": {"HSE06": 2.59, "HISS": 3.11, "TASK": 2.08, "r²SCAN": 1.78}, "against amorphous InGaZnO₄": {"in the gap": ["HSE06", "HISS", "TASK"], "over the conduction edge": ["r²SCAN"]}, "in_HSE06": {"both_charges_can_be_the_lowest": true, "note": "The two charges differ in their bonds, so the distortion and any relaxation energy include that rebonding, which may have a barrier.", "from the edges of amorphous InGaZnO₄, eV": {"over_valence": 2.59, "under_conduction": 0.04}, "from the edges of amorphous Al₂O₃, eV": {"over_valence": 2.2, "under_conduction": 3.24}}}, {"charges": "+2/+1", "eV": {"HSE06": 2.44, "HISS": 3.02, "TASK": 2.01, "r²SCAN": 1.67}, "against amorphous InGaZnO₄": {"in the gap": ["HSE06", "HISS", "TASK"], "over the conduction edge": ["r²SCAN"]}, "in_HSE06": {"both_charges_can_be_the_lowest": false, "mass_weighted_distortion_angstrom_root_u": 9.0, "note": "The two charges differ in their bonds, so the distortion and any relaxation energy include that rebonding, which may have a barrier.", "from the edges of amorphous InGaZnO₄, eV": {"over_valence": 2.44, "under_conduction": 0.18}, "from the edges of amorphous Al₂O₃, eV": {"over_valence": 2.05, "under_conduction": 3.39}, "at the fixed atoms of charge +1": {"vertical_level_eV": 1.17, "relaxation_energy_eV": 1.27}, "eV in a cell of twice the area": 2.45}}], "U = E(q+1) + E(q−1) − 2E(q), in eV, by q": {"+2": {"HSE06": -0.29, "HISS": -0.19, "TASK": -0.15, "r²SCAN": -0.21}}, "charge_states": [{"charge": "+3", "formation_energy_eV": {"HSE06": -6.64, "HISS": -8.18, "r²SCAN": -4.57}, "in_HSE06": {"net_spin_moment_mu_B": 0, "atoms": [{"atom": "In271", "bonds_angstrom": {"O83": 2.155, "O204": 2.196, "O246": 2.246, "O253": 2.275, "O193": 2.31, "O240": 2.31}, "iao_charge": 1.29}, {"atom": "Ga8", "bonds_angstrom": {"O117": 1.791, "O253": 1.826, "O130": 1.898, "O204": 1.912}, "bond_angles_degrees": [80.9, 101.5, 101.7, 109.8, 113.7, 135.8], "iao_charge": 1.06, "iao_charge_in_the_clean_stack": 1.12}, {"atom": "O83", "bonds_angstrom": {"Al168": 1.869, "Ga12": 1.897, "In271": 2.155}, "bond_angles_degrees": [91.6, 107.8, 133.0], "iao_charge": -0.82, "iao_charge_in_the_clean_stack": -0.82}, {"atom": "Ga10", "bonds_angstrom": {"O132": 1.869, "O104": 1.876, "O81": 1.918, "O263": 1.973, "O74": 2.252}, "iao_charge": 0.95, "iao_charge_in_the_clean_stack": 0.95}, {"atom": "O129", "bonds_angstrom": {"Ga13": 1.941, "Ga18": 2.028, "Zn53": 2.079, "Zn60": 2.209}, "bond_angles_degrees": [83.5, 88.6, 91.6, 91.8, 150.6, 170.5], "iao_charge": -1.0, "iao_charge_in_the_clean_stack": -1.01}, {"atom": "In31", "bonds_angstrom": {"O112": 2.003, "O70": 2.04, "O130": 2.063, "O206": 2.137}, "bond_angles_degrees": [87.6, 93.3, 94.9, 103.1, 120.9, 144.3], "iao_charge": 1.26, "iao_charge_in_the_clean_stack": 1.25}, {"atom": "O117", "bonds_angstrom": {"Ga8": 1.791, "In25": 2.221, "In39": 2.389}, "bond_angles_degrees": [105.8, 108.9, 145.0], "iao_charge": -0.8, "iao_charge_in_the_clean_stack": -0.82}, {"atom": "In38", "bonds_angstrom": {"O110": 2.044, "O224": 2.082, "O132": 2.182, "O241": 2.238, "O138": 2.349}, "iao_charge": 1.18, "iao_charge_in_the_clean_stack": 1.19}], "new_bonds_angstrom": {"Ga8–O130": 1.9, "Ga10–O74": 2.25, "Ga18–O129": 2.03, "In39–O117": 2.39, "Zn43–O85": 2.19, "Zn44–O104": 2.07, "O83–In271": 2.15, "O193–In271": 2.31, "O204–In271": 2.2, "O240–In271": 2.31, "O246–In271": 2.25, "O253–In271": 2.27}, "broken_bonds_angstrom": {"Ga8–O83": 2.78, "Ga10–O129": 2.73, "In31–O117": 2.67, "In38–O104": 2.76, "In39–O72": 3.11, "In40–O246": 2.54, "O82–Al171": 2.46}, "largest_move_of_a_host_atom_angstrom": {"within 5 Å": 0.91, "beyond": 0.52}, "included_correction_for_periodic_images_eV": 0.69, "near_atoms_angstrom": {"In271": [-0.2, -0.47, -0.13], "O240": [-0.01, 0.97, 1.67], "O246": [-0.22, 1.44, -1.29], "O204": [-2.27, 0.07, 0.34], "O193": [1.71, -0.99, -1.33], "O253": [-1.15, -0.89, -2.15], "O83": [-1.2, -2.37, 0.03], "O101": [2.08, -0.9, 1.5], "Zn47": [1.22, 2.51, -0.53], "O61": [-0.96, -1.27, 2.39], "Ga11": [2.87, -0.27, -0.11], "Al164": [1.44, 0.45, 2.57], "Al172": [-2.0, 0.12, 2.22], "Ga18": [-0.31, 0.58, -3.04], "O216": [2.74, 1.52, 0.17], "Ga8": [-2.78, -0.58, -1.38], "Al149": [-3.14, 1.72, 0.28], "Al168": [-1.13, -2.91, 1.82], "O130": [-3.38, 1.21, -1.55], "Ga12": [-0.78, -4.12, -0.57], "O74": [0.27, -3.97, -2.16], "Zn53": [-1.64, -1.84, -3.81], "O129": [-0.06, -0.73, -4.57], "O117": [-4.33, -1.47, -1.26], "O104": [2.28, -2.73, -3.68], "In25": [-4.93, -1.35, 0.87], "Ga10": [0.62, -3.36, -4.3], "O70": [4.55, -0.61, -3.13], "Ga13": [1.2, 0.46, -5.45], "O112": [4.92, 2.41, -1.38], "In31": [-5.27, 0.82, -2.28], "O81": [-1.28, -3.56, -4.5], "O138": [2.78, -4.94, -1.92], "In39": [-5.01, -2.14, -3.45], "O224": [2.8, 3.71, -4.65], "O206": [-4.86, 1.53, -4.25], "Zn60": [-0.5, -1.39, -6.63], "O263": [0.91, -2.88, -6.19], "O132": [1.06, -5.13, -4.69], "In38": [3.18, -5.29, -4.21], "O241": [5.13, 4.76, -3.66], "O110": [3.8, -4.4, -5.95]}}, "higher_forms_without_the_electronic_search": {"HSE06": [{"eV_higher": 0.11, "net_spin_moment_mu_B": 0, "new_bonds_angstrom": {"Ga18–O129": 2.07, "Zn47–O268": 2.15, "Zn60–O126": 2.15, "O204–In271": 2.11, "O216–In271": 2.09, "O240–In271": 2.21, "O246–In271": 2.08, "O253–In271": 2.29}, "broken_bonds_angstrom": {"Zn60–O129": 2.95, "Al179–O216": 3.03}}], "r²SCAN": [{"eV_higher": 0.16, "net_spin_moment_mu_B": 0, "new_bonds_angstrom": {"Ga18–O129": 2.07, "Zn44–O104": 2.27, "Zn47–O268": 2.17, "Zn60–O126": 2.16, "O204–In271": 2.14, "O216–In271": 2.13, "O240–In271": 2.24, "O246–In271": 2.1, "O253–In271": 2.34}, "broken_bonds_angstrom": {"Zn60–O129": 2.89, "Al179–O216": 2.97, "Al188–O229": 2.5}}]}}, {"charge": "+2", "formation_energy_eV": {"HSE06": -3.91, "HISS": -4.97, "r²SCAN": -2.69}, "in_HSE06": {"net_spin_moment_mu_B": 1, "atoms": [{"atom": "In271", "bonds_angstrom": {"O246": 2.152, "O204": 2.158, "O240": 2.258, "O253": 2.379, "Ga11": 2.874}, "iao_charge": 0.96}, {"atom": "Ga10", "bonds_angstrom": {"O132": 1.869, "O104": 1.884, "O81": 1.89, "O263": 1.949}, "bond_angles_degrees": [91.2, 94.2, 95.2, 95.9, 96.6, 164.3], "iao_charge": 0.95, "iao_charge_in_the_clean_stack": 0.95}, {"atom": "O129", "bonds_angstrom": {"Ga13": 1.954, "Ga18": 2.05, "Zn53": 2.062, "Zn60": 2.186}, "bond_angles_degrees": [85.1, 85.7, 89.2, 94.1, 146.9, 169.3], "iao_charge": -1.01, "iao_charge_in_the_clean_stack": -1.01}, {"atom": "Zn41", "bonds_angstrom": {"O103": 1.919, "O248": 1.956, "O90": 2.021, "O132": 2.219}, "bond_angles_degrees": [81.5, 88.6, 91.8, 105.0, 151.6, 161.1], "iao_charge": 1.53, "iao_charge_in_the_clean_stack": 1.54}, {"atom": "O81", "bonds_angstrom": {"Ga10": 1.89, "Zn53": 1.899, "Ga1": 1.912}, "bond_angles_degrees": [95.0, 116.2, 129.4], "iao_charge": -0.95, "iao_charge_in_the_clean_stack": -0.98}], "new_bonds_angstrom": {"Ga11–In271": 2.87, "Ga18–O129": 2.05, "O204–In271": 2.16, "O240–In271": 2.26, "O246–In271": 2.15, "O253–In271": 2.38}, "broken_bonds_angstrom": {"Ga10–O129": 2.68, "Zn41–O81": 2.54}, "largest_move_of_a_host_atom_angstrom": {"within 5 Å": 0.45, "beyond": 0.37}, "hirshfeld_spins": {"In271": 0.44, "O193": 0.07}, "hyperfine_couplings_MHz": [{"atom": "In271", "isotope": "In-115", "isotropic": 9777.7, "principal_values": [9694.4, 9705.1, 9933.7]}, {"atom": "O193", "isotope": "O-17", "isotropic": -108.9, "principal_values": [-128.1, -99.5, -99.1]}, {"atom": "O101", "isotope": "O-17", "isotropic": -55.6, "principal_values": [-72.5, -47.4, -47.1]}, {"atom": "O240", "isotope": "O-17", "isotropic": -46.6, "principal_values": [-66.6, -36.6, -36.6]}], "localised_orbitals": [{"eV": 1.69, "spin": "up", "filling": 1.0, "share_on_the_near_atoms": 0.86, "largest_shares": {"In271": 0.4, "O193": 0.09, "O101": 0.07, "O240": 0.06}}, {"eV": 3.37, "spin": "down", "filling": 0.0, "share_on_the_near_atoms": 0.6, "largest_shares": {"In271": 0.28, "O193": 0.06, "O101": 0.04, "O246": 0.04}}], "included_correction_for_periodic_images_eV": 0.31, "near_atoms_angstrom": {"In271": [-0.05, -0.04, -0.1], "O240": [-0.06, 1.04, 1.88], "O204": [-2.14, 0.13, 0.42], "O246": [-0.22, 1.68, -1.39], "O253": [-1.08, -0.85, -2.09], "O193": [2.06, -1.09, -1.59], "Ga11": [2.81, -0.3, -0.13], "O101": [2.18, -0.87, 1.59], "Ga8": [-2.5, -1.14, -0.93], "O61": [-0.98, -1.31, 2.4], "Al172": [-1.93, 0.16, 2.28], "Zn47": [1.27, 2.66, -0.54], "O83": [-1.65, -2.53, -0.01], "Al164": [1.45, 0.44, 2.62], "O216": [2.69, 1.52, 0.14], "Ga18": [-0.29, 0.62, -3.06], "Al149": [-3.13, 1.69, 0.24], "Zn53": [-1.57, -1.77, -3.74], "O129": [0.01, -0.74, -4.56], "O103": [0.02, 4.01, -3.07], "O104": [2.41, -2.94, -3.93], "Ga13": [1.27, 0.51, -5.4], "Ga10": [0.64, -3.35, -4.42], "O81": [-1.25, -3.49, -4.48], "O90": [-2.74, 4.54, -3.46], "Zn41": [-0.99, 4.98, -4.38], "Zn60": [-0.46, -1.34, -6.61], "O263": [0.86, -2.87, -6.3], "O132": [1.0, -5.14, -4.79], "Ga1": [-2.38, -4.01, -5.93], "O248": [-1.49, 5.37, -6.24]}}, "change of HSE06's formation energy in a cell of twice the area, eV": 0.05, "higher_forms_without_the_electronic_search": {"HSE06": [{"eV_higher": 0.06, "net_spin_moment_mu_B": 1, "new_bonds_angstrom": {"Ga8–O130": 1.93, "O61–In271": 2.43, "O83–In271": 2.18, "O204–In271": 2.2, "O240–In271": 2.48, "O253–In271": 2.4}, "broken_bonds_angstrom": {"Ga8–O83": 2.53}}], "r²SCAN": [{"eV_higher": 0.09, "net_spin_moment_mu_B": 1, "new_bonds_angstrom": {"Ga8–O130": 1.95, "Ga11–In271": 2.97, "O61–In271": 2.48, "O83–In271": 2.22, "O204–In271": 2.21, "O240–In271": 2.47, "O253–In271": 2.39}, "broken_bonds_angstrom": {"Ga8–O83": 2.45}}, {"eV_higher": 0.7, "net_spin_moment_mu_B": 1, "new_bonds_angstrom": {"Ga11–O204": 1.88, "Ga11–O240": 1.91, "Ga11–O246": 1.87, "Ga11–In271": 2.8, "Zn47–O268": 2.21, "O101–In271": 2.12, "O106–In271": 2.05, "Al192–O216": 2.01, "O193–In271": 2.02, "O216–In271": 2.12}, "broken_bonds_angstrom": {"Ga11–O101": 3.06, "Ga11–O106": 4.78, "Ga11–O193": 3.25, "Ga11–O216": 3.25, "In40–O246": 2.54, "Al188–O229": 2.52}}]}}, {"charge": "+1", "formation_energy_eV": {"HSE06": -1.47, "HISS": -1.95, "r²SCAN": -1.01}, "in_HSE06": {"net_spin_moment_mu_B": 0, "atoms": [{"atom": "In271", "bonds_angstrom": {"O204": 2.162, "O240": 2.281, "O246": 2.338, "Ga11": 2.614}, "bond_angles_degrees": [74.9, 83.4, 96.6, 97.4, 101.5, 170.8], "iao_charge": 0.72}], "new_bonds_angstrom": {"Ga11–In271": 2.61, "Al192–O216": 2.0, "O204–In271": 2.16, "O240–In271": 2.28, "O246–In271": 2.34}, "largest_move_of_a_host_atom_angstrom": {"within 5 Å": 0.33, "beyond": 0.15}, "localised_orbitals": [{"eV": 1.66, "spin": "both", "filling": 1.0, "share_on_the_near_atoms": 0.86, "largest_shares": {"In271": 0.34, "O193": 0.1, "Ga11": 0.08, "O101": 0.07}}], "included_correction_for_periodic_images_eV": 0.08, "near_atoms_angstrom": {"In271": [0.0, 0.0, 0.0], "O204": [-2.11, 0.15, 0.44], "O240": [-0.11, 1.03, 2.03], "O246": [-0.41, 1.88, -1.32], "O253": [-1.13, -0.81, -2.15], "Ga11": [2.61, -0.16, -0.12], "Ga8": [-2.48, -1.11, -0.9], "O101": [2.24, -0.82, 1.7], "O61": [-0.98, -1.33, 2.43], "Ga18": [-0.42, 0.78, -2.84], "Al172": [-1.92, 0.16, 2.32], "O193": [2.26, -1.15, -1.66], "O83": [-1.69, -2.53, 0.01], "Zn47": [1.12, 2.8, -0.56], "Al164": [1.44, 0.43, 2.71], "O216": [2.68, 1.78, 0.26], "Al149": [-3.13, 1.68, 0.24]}}, "change of HSE06's formation energy in a cell of twice the area, eV": 0.06, "higher_forms_without_the_electronic_search": {"r²SCAN": [{"eV_higher": 0.13, "net_spin_moment_mu_B": 0, "new_bonds_angstrom": {"Ga11–O204": 1.93, "Ga11–O240": 1.99, "Ga11–O246": 1.98, "Ga11–In271": 2.57, "Zn47–O268": 2.21, "O101–In271": 2.16, "O106–In271": 2.09, "Al192–O216": 1.9, "O193–In271": 2.05, "O216–In271": 2.2}, "broken_bonds_angstrom": {"Ga11–O101": 3.13, "Ga11–O106": 4.6, "Ga11–O193": 3.34, "Ga11–O216": 3.23}}]}}], "charges_tried_and_not_held": {"r²SCAN": {"0": "an electron lay in the stack's own empty states, wholly or in part"}}, "agreement_of_the_functionals": {"formation_energies_of_one_sign": "3 of 3"}, "run_times": ["r²SCAN relaxation in our DFT code (270 atoms): 71 s on 16 vCPUs (AMD EPYC).", "search of the defect's forms with the learned potential PET-MAD, 2 runs (271 atoms): 560 to 661 s each on 16 vCPUs (AMD EPYC).", "r²SCAN single point with a search for lower states in our DFT code (270 atoms): 135 s on 16 vCPUs (AMD EPYC).", "r²SCAN rough single points on the proposed forms in our DFT code, 5 runs (271 atoms): 161 to 178 s each on 16 vCPUs (AMD EPYC 9755).", "r²SCAN relaxation in our DFT code, 21 runs (270 to 271 atoms): 12 to 30 s each on one H100.", "relaxations with a learned potential, and not DFT, 6 runs (271 atoms): 11 to 24 s each on one shared H100.", "r²SCAN single point with a search for lower states in our DFT code, 3 runs (271 atoms): 13 to 18 s each on one H100.", "HSE06 relaxation in our DFT code (270 atoms): 19 s on one H200.", "HSE06 single point with a search for lower states in our DFT code (270 atoms): 35 s on one H200.", "HSE06 relaxation in our DFT code, 8 runs (271 to 541 atoms): 18 to 93 s each on one H100.", "HSE06 single point with a search for lower states in our DFT code, 5 runs (271 atoms): 39 to 45 s each on one H100.", "HISS single point with a search for lower states in our DFT code, 4 runs (270 to 271 atoms): 55 to 63 s each on one H100.", "TASK single point with a search for lower states in our DFT code, 3 runs (271 atoms): 13 to 14 s each on one H100.", "TASK single point with a search for lower states in our DFT code (270 atoms): 129 s on 16 vCPUs (AMD EPYC).", "HSE06 relaxation in our DFT code (540 atoms): 555 s on 60 vCPUs (Intel Xeon)."]}